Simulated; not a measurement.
{"formula": "ZnIn2CrO6", "space_group": "P1", "property": "lattice thermal conductivity", "of": {"temperature_K": 300}, "method": {"name": "the phonons' Boltzmann equation with three-phonon, four-phonon and isotope scattering but none by spins, and wave-like tunnelling between branches, on forces from r²SCAN+U", "program": "The DFT code, phono3py 4.13 and FourPhonon 1.3, with our own scripts for the force constants", "known_error": "In our test of r²SCAN near 300 K on 44 crystals that are bonded in three dimensions, it lay typically 13% above single crystals' measured values and 50% above polycrystals', and one in ten was off by a factor of 2. None of those was a metal or a magnet, or held hydrogen."}, "notes": ["The crystal is taken as perfectly ordered, and any mixing of its elements on one kind of site, as in a solid solution, would usually lower the conductivity, and greatly if their masses differ widely.", "The conductivity is a mean over directions, for the perfect lattice as it is at 0 K, whether or not that survives to this temperature.", "The force constants were fitted to the forces in 296 randomly displaced supercells, with Born charges found by perturbation theory with PBEsol+U, on the crystal as relaxed in that, with a U of 2.8 eV on Cr.", "The forces are those of the ferromagnetic state that was calculated, at 0 K. Heat that the spins carry is left out, and so is their scattering of phonons. That scattering would lower the lattice's part, above all where the spins are disordered. In our test at 300 K, MnF₂, MnO and MnTe, and NiO and Fe₂O₃ with a U, came out at 0.7 to 1.4 times their measured conductivities, but Cr₂O₃ at 3.4 times.", "The strongest bonds set the cubic forces' share, which says little of a loosely held atom.", "The carriers' medians are weighted by the heat that each mode carries, and that of the free path needn't be the product of the other two. These medians follow whichever modes still carry the heat, so more scattering can raise them.", "Branches are counted from the lowest at each wavevector.", "The phonons' mesh has 1,089 wavevectors, and a listed mode's share of the heat is that of all its equivalent wavevectors together. The modes nearest Γ also stand for the longer waves that the mesh misses, so their shares, and those of the lowest frequencies, depend on the mesh.", "Tunnelling between branches is in the conductivity, and is left out of the shares of the heat and of the medians.", "An element's sites are numbered in the order in which the structure lists them.", "The heat capacity and the diffusivity too are the vibrations' alone.", "Wavevectors q are in the reciprocal axes of the conventional cell.", "The remaining notes are on the crystal's structure and ground state.", "r²SCAN+U can choose the wrong magnetic order, or give one to a crystal that really has none."], "structure": {"cell": {"a": 5.222, "b": 5.298, "c": 5.549, "alpha": 117.96, "beta": 90.87, "gamma": 119.04}, "sites": [["Zn", "1a", 0, 0, 0], ["In", "1a", 0.2329, 0.4644, 0.6732], ["In", "1a", 0.7437, 0.4678, 0.185], ["Cr", "1a", 0.5258, 0.0393, 0.549], ["O", "1a", 0.1799, 0.9579, 0.3493], ["O", "1a", 0.3216, 0.9576, 0.8336], ["O", "1a", 0.4456, 0.6095, 0.37], ["O", "1a", 0.6406, 0.5238, 0.8294], ["O", "1a", 0.803, 0.2002, 0.3424], ["O", "1a", 0.9044, 0.2229, 0.8379]], "relaxed_in": "r²SCAN+U (U = 1 eV on Cr)", "starting_structure": "a calculated one from the Alexandria database"}, "values": {"conductivity_W_per_m_K": 5.2, "conductivity_by_axis_W_per_m_K": {"a": 5.1, "b": 5.2, "c": 5.1}, "principal_conductivities_W_per_m_K": [5.0, 5.2, 5.5], "isotopically_pure_conductivity_W_per_m_K": 5.2, "conductivity_in_100_nm_grains_W_per_m_K": 3.4, "frequency_below_which_heat_is_carried_in_100_nm_grains_cm-1": {"50%": 74, "90%": 182}, "percent_of_heat_by_the_lowest_three_branches_in_100_nm_grains": 75, "lattice_thermal_diffusivity_mm2_per_s": 1.8, "isochoric_heat_capacity_MJ_per_m3_K": 2.87, "heat_carriers": {"median_free_path_nm": 45, "median_speed_km_per_s": 3.0, "median_lifetime_ps": 13, "percent_of_heat_capacity_that_carries_half_the_heat": 0.53}, "frequency_below_which_heat_is_carried_cm-1": {"50%": 54, "90%": 142}, "percent_of_heat_by_frequency_cm-1": {"0 to 50": 46, "50 to 75": 21, "75 to 100": 14, "100 to 125": 5, "125 to 150": 5, "150 to 175": 2, "175 to 200": 1, "200 to 225": 1, "225 to 250": 1, "over 250": 4}, "percent_of_heat_by_branch": {"1": 25, "2": 40, "3": 20, "4": 2, "5": 3, "6": 2, "7 to 30": 9}, "modes_that_carry_the_most_heat": [{"branch": 2, "at": "q = (0, 1/11, 0)", "equivalent_wavevectors": 2, "frequency_cm-1": 28, "speed_km_per_s": 3.6, "lifetime_ps": 100, "percent_of_heat": 3.1}, {"branch": 1, "at": "q = (0, 1/11, 0)", "equivalent_wavevectors": 2, "frequency_cm-1": 27, "speed_km_per_s": 3.3, "lifetime_ps": 95, "percent_of_heat": 2.5}, {"branch": 3, "at": "q = (0, 0, 1/9)", "equivalent_wavevectors": 2, "frequency_cm-1": 46, "speed_km_per_s": 5.6, "lifetime_ps": 29, "percent_of_heat": 2.3}, {"branch": 3, "at": "q = (1/11, 0, 0)", "equivalent_wavevectors": 2, "frequency_cm-1": 46, "speed_km_per_s": 6.3, "lifetime_ps": 21, "percent_of_heat": 2.0}, {"branch": 2, "at": "q = (1/11, −1/11, 1/9)", "equivalent_wavevectors": 2, "frequency_cm-1": 33, "speed_km_per_s": 3.6, "lifetime_ps": 64, "percent_of_heat": 1.9}, {"branch": 2, "at": "q = (1/11, 0, −1/9)", "equivalent_wavevectors": 2, "frequency_cm-1": 31, "speed_km_per_s": 3.5, "lifetime_ps": 66, "percent_of_heat": 1.9}, {"branch": 1, "at": "q = (1/11, 0, −1/9)", "equivalent_wavevectors": 2, "frequency_cm-1": 28, "speed_km_per_s": 3.2, "lifetime_ps": 77, "percent_of_heat": 1.9}, {"branch": 3, "at": "q = (1/11, −1/11, 0)", "equivalent_wavevectors": 2, "frequency_cm-1": 48, "speed_km_per_s": 6.7, "lifetime_ps": 16, "percent_of_heat": 1.7}], "heat_capacity_weighted_anharmonic_linewidth_percent_of_frequency": 2.5, "cubic_forces_at_classical_thermal_displacements_percent_of_harmonic": 16, "four_phonon_percent_of_heat_carrying_phonons_scattering": 8, "tunnelling_percent_of_conductivity": 7}, "ground_state": {"method": "r²SCAN+U", "program": "dft", "energy_above_hull_meV_per_atom": 93, "magnetic_order": "ferromagnetic"}, "notes_on_the_results": {"notes": ["The direction of the lowest principal value lies 39° from b.", "The conductivity would be 9% higher without four-phonon scattering, and unchanged in the relaxation-time approximation.", "Our own correction for the longest sound waves, which phono3py's mesh samples poorly, gives 14% of the conductivity.", "The grains' walls are taken to scatter every phonon. The conductivity in grains includes 0.34 W/(m K) of tunnelling, which was calculated again with the walls' scattering added to the modes' widths.", "Tunnelling isn't calculated again for the mean values without four-phonon scattering and with one isotope of each element, but is held at 0.34 W/(m K).", "By the fitted force constants, the lowest optical mode at Γ is 115 cm⁻¹, with 52% of its kinetic energy on Zn, 32% on In (21% on In2 and 10% on In1) and 11% on O; and the lowest mode of the waves that double the cell, at q = (1/2, 1/2, 0), is 80 cm⁻¹, with 47% of its kinetic energy on In (31% on In1 and 16% on In2), 38% on Zn and 10% on O. A mode can be low because its atoms are heavy, so these shares needn't show which atom is held most loosely.", "A separate calculation of its harmonic spectrum, by frozen waves, found no imaginary mode at its own wavevectors.", "The remaining notes are on the crystal's structure and ground state.", "In our tests on oxides of tetravalent or pentavalent Cr, so narrow a gap in r²SCAN with a U was typically a quarter of HSE06's. So it may be several times too narrow, though the only one that we could set against measurement was too wide."]}, "run_times": {"this_property": ["Drawing of randomly displaced supercells: 4 s on 4 vCPUs (AMD EPYC).", "r²SCAN+U single point, 300 runs (spin-polarised): from 10 s (30 atoms, 18 k-points) to 2.2 min (50 atoms, 12 k-points) on 16 vCPUs, summing to 2.8 h.", "PBEsol+U single point, 4 runs (10 atoms, spin-polarised): from 12 s (48 k-points, light settings) to 26 s (100 k-points) on 4 vCPUs, summing to 64 s.", "PBEsol+U single point (10 atoms, 384 k-points, spin-polarised): 28 s on 16 vCPUs (Intel Xeon).", "PBEsol+U search for the lowest filling of the orbitals, 2 runs (10 atoms, 3×3×3 k-mesh, spin-polarised, light settings): 11 to 66 s each on 4 vCPUs (Intel Xeon).", "PBEsol+U relaxation, 2 runs (10 atoms, spin-polarised): 37 s (7×7×7 k-mesh, 2 steps) and 38 s (210 k-points, 8 steps) on 16 vCPUs (Intel Xeon).", "PBEsol+U single point with band energies, 3 runs (10 atoms, 7×7×7 k-mesh, spin-polarised): from 33 s (bands at 507 k-points) to 39 s (bands at 67 k-points) on 16 vCPUs (Intel Xeon), summing to 1.8 min.", "PBEsol+U DFPT permittivity and Born charges with their ground state (10 atoms, 7×7×7 k-mesh, further k-points of its own for the field's response, spin-polarised): 5.4 min on 16 vCPUs (Intel Xeon).", "phono3py and FourPhonon, phonon Boltzmann transport with three-phonon scattering and randomly sampled four-phonon processes, after a fit of force constants to given forces (10 atoms, 1,089 three-phonon q-points): 25 min on 16 vCPUs (AMD EPYC).", "Together these used 55 vCPU-hours."]}}